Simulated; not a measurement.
{"formula": "La4SnSeS2", "space_group": "P2/m", "property": "relaxed structure and formation energy", "method": {"name": "r²SCAN+rVV10", "program": "dft"}, "notes": ["A learned potential took the relaxation's first steps, and DFT finished it. No distortion of lower symmetry was looked for, except any that an order of spins or orbitals brings, so the crystal may be unstable against one.", "The values with spin–orbit coupling rest on a further run, with no atom moved. All the others leave it out.", "The hull is built from a list of measured and predicted phases of these elements, in the same method. Most of those were relaxed by a learned potential and then loosely by DFT, which in a few left the potential's cell as it was.", "The states at the Fermi level are averaged over about 0.1 eV.", "A label such as La1 counts that element's sites, in the structure's order.", "The formation energy is relative to double hcp La, grey Sn, trigonal Se and orthorhombic S₈.", "Our list of phases has no other structure of this formula, so none was compared."], "structure": {"cell": {"a": 7.464, "b": 4.334, "c": 7.486, "beta": 109.63}, "sites": [["La", "2m", 0.2634, 0, 0.7515], ["La", "2n", 0.2667, 0.5, 0.2601], ["Sn", "1a", 0, 0, 0], ["Se", "1f", 0, 0.5, 0.5], ["S", "1e", 0.5, 0.5, 0], ["S", "1g", 0.5, 0, 0.5]], "relaxed_in": "r²SCAN+rVV10", "before_relaxation": {"source": "a calculated one from the Alexandria database", "space_group": "P2/m", "cell": {"a": 7.489, "b": 4.346, "c": 7.499, "beta": 109.7}, "sites": [["La", "2m", 0.2649, 0, 0.7509], ["La", "2n", 0.2688, 0.5, 0.262], ["Sn", "1a", 0, 0, 0], ["Se", "1f", 0, 0.5, 0.5], ["S", "1e", 0.5, 0.5, 0], ["S", "1g", 0.5, 0, 0.5]]}}, "values": {"formation_energy_eV_per_atom": -2.009, "energy_above_hull_meV_per_atom": 34, "cohesive_energy_eV_per_atom": 5.66, "band_gap_eV": 0.0, "states_at_fermi_level_per_eV_per_atom": 0.4, "unenhanced_sommerfeld_coefficient_mJ_per_K2_per_mol_of_atoms": 0.94, "density_g_per_cm3": 5.95, "volume_Å3_per_atom": 28.51, "magnetic_order": "none", "formation_energy_with_spin_orbit_eV_per_atom": -2.011, "band_gap_with_spin_orbit_eV": 0.0, "states_at_fermi_level_with_spin_orbit_per_eV_per_atom": 0.4, "dimensions_of_bonding": 3, "is_polar": false, "nearest_neighbours_Å": {"La–S": 2.98, "La–Se": 3.1, "La–Sn": 3.13}, "neighbours": {"La1": "3 S (1 at 2.98 and 2 at 3.01 Å), 2 Se at 3.10 Å and 1 Sn at 3.13 Å", "La2": "3 S (2 at 2.98 and 1 at 3.02 Å), 1 Se at 3.10 Å and 2 Sn at 3.14 Å [LaS₃Se, with angles of 91, 92, 93 and 176°]", "Sn": "6 La (2 at 3.13 and 4 at 3.14 Å) [octahedron]", "Se": "6 La at 3.10 Å", "S1": "6 La (4 at 3.01 and 2 at 3.02 Å)", "S2": "6 La at 2.98 Å"}, "lowest_mixture_of_other_formulas": [{"formula": "LaS", "space_group": "Fm-3m", "share_of_atoms": 0.5, "formation_energy_eV_per_atom": -2.466, "structure_is_from": "the Materials Project"}, {"formula": "La4SnSe3", "space_group": "I4/mmm", "share_of_atoms": 0.333, "formation_energy_eV_per_atom": -1.958, "structure_is_from": "Alexandria"}, {"formula": "LaSn", "space_group": "Cmcm", "share_of_atoms": 0.167, "formation_energy_eV_per_atom": -0.943, "structure_is_from": "the Materials Project"}], "energy_above_that_mixture_meV_per_atom": 34}, "notes_on_the_results": {"notes": ["Through its 2 Se and 3 S, La1 shares edges with 8 La, and corners with 9 La (La–S/Se–La 93 to 180°). Through its 1 Se and 3 S, La2 shares edges with 5 La, and corners with 10 La (La–S/Se–La 93 to 180°). That count leaves out Sn.", "No lower state came from starting with parallel spins."], "on_the_method": {"known_error": "On compounds with a large volume per atom in our tests, it missed measured formation enthalpies by 0.06 eV per atom and volumes by 1.7% on average. Its competing phases and elements may have used any of our builds. Put on one zero, their energies agreed within 0.13 meV per atom in nine of ten, but about one magnetic run in fifty ended in another state."}}, "run_times": {"relaxation_and_ground_state": ["The learned potential PET-MAD, first guess at the structure, which DFT may not use (8 atoms): 15 s on 4 vCPUs (AMD EPYC).", "r²SCAN+rVV10 single point, 2 runs (8 atoms): 11 s (128 k-points, light settings) and 17 s (48 k-points, spin-polarised) on 4 vCPUs (AMD EPYC).", "r²SCAN+rVV10 single point, 3 runs (8 atoms): from 9 s (128 k-points, spin-polarised, light settings) to 13 s (384 k-points) on 16 vCPUs (AMD EPYC), summing to 32 s.", "r²SCAN+rVV10 relaxation (8 atoms, 168 k-points, 5 steps): 13 s on 16 vCPUs (AMD EPYC).", "r²SCAN+rVV10 single point with band energies (8 atoms, 224 k-points, bands at 297 k-points): 16 s on 16 vCPUs (AMD EPYC).", "r²SCAN+rVV10 single point with density of states (8 atoms, 80 k-points, 640-point k-mesh for the density of states): 10 s on 16 vCPUs (AMD EPYC).", "r²SCAN+rVV10+SOC single point with density of states (8 atoms, 80 k-points, 640-point k-mesh for the density of states): 39 s on 16 vCPUs (AMD EPYC).", "Together these used 32 vCPU-minutes."]}}